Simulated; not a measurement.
{"formula": "Y3Mg3Ag2Ga", "space_group": "P-62m", "property": "electric field gradients and quadrupole couplings", "method": {"name": "r²SCAN", "program": "dft", "known_error": "In our tests on 74 crystals, 83 quadrupole couplings of various elements lay typically 10% from the measured ones, and within 25% four times in five, though small ones can be far off."}, "caution": "Some of these results are doubtful; see the notes after them.", "values": {"sites": null}, "structure": {"cell": {"a": 7.636, "c": 4.156}, "sites": [["Y", "3f", 0.4098, 0, 0], ["Mg", "3g", 0.7575, 0, 0.5], ["Ag", "2d", "1/3", "2/3", 0.5], ["Ga", "1a", 0, 0, 0]], "relaxed_in": "r²SCAN", "starting_structure": "a calculated one from the Open Quantum Materials Database"}, "ground_state": {"method": "r²SCAN", "program": "dft", "energy_above_hull_meV_per_atom": 53, "magnetic_order": "none"}, "notes_on_the_results": {"notes": ["The gradients are for atoms at rest. Vzz is the tensor's principal value of largest size, in 10²¹ V/m², and η its asymmetry. C_Q is the size of eQVzz/h, for ⁶⁹Ga, which has spin 3/2 and Q = +171 mb (Stone, IAEA, INDC(NDS)-0833, 2021). None is given as a value, since a gradient at Ga didn't settle.", "The gradient at Ga didn't settle, since its Vzz of about +0.24 changes by 0.27 on a coarser mesh of k-points.", "Vzz at other sites: Y +2.78, Mg +0.57, Ag +5.14.", "At another element's site that isn't called unsure, a coarser mesh of k-points may change the gradient by up to a quarter, or by 0.04 × 10²¹ V/m² where it is small."]}, "run_times": {"this_property": ["r²SCAN single point with electric field gradients (9 atoms, 2,420 k-points): 20 s on 16 vCPUs (AMD EPYC).", "r²SCAN single point with electric field gradients (9 atoms, 1,215 k-points): 37 s on 4 vCPUs (Intel Xeon).", "Together these used 7.8 vCPU-minutes."]}}